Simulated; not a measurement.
{"formula": "C8H10BrNO", "space_group": "P-1", "property": "lattice thermal conductivity", "of": {"temperature_K": 600}, "method": {"name": "the phonons' Boltzmann equation with three-phonon, four-phonon and isotope scattering, and wave-like tunnelling between branches, on forces from r²SCAN+rVV10", "program": "The DFT code, phono3py 4.13 and FourPhonon 1.3, with our own scripts for the force constants", "known_error": "In our tests near 300 K, some in PBEsol, crystals that were too anharmonic for this method or had imaginary modes came out at 0.3 to 4 times the measured value."}, "notes": ["Wavevectors q are in the reciprocal axes of the conventional cell.", "The remaining notes are on the crystal's structure and ground state.", "In a crystal of molecules, the gap in r²SCAN+rVV10 was typically 35 to 45% narrower than by G₀W₀ in our tests."], "caution": "Some of these results are doubtful; see the notes after them.", "values": {"conductivity_W_per_m_K": null}, "structure": {"cell": {"a": 5.027, "b": 9.127, "c": 9.268, "alpha": 77.19, "beta": 87, "gamma": 72.96}, "sites": [["C", "2i", 0.0803, 0.066, 0.2636], ["C", "2i", 0.0811, 0.8029, 0.3842], ["C", "2i", 0.1232, 0.1884, 0.7154], ["C", "2i", 0.1276, 0.9263, 0.8344], ["C", "2i", 0.1359, 0.6464, 0.9636], ["C", "2i", 0.1827, 0.9309, 0.3723], ["C", "2i", 0.2292, 0.0555, 0.8237], ["C", "2i", 0.2469, 0.7834, 0.9503], ["H", "2i", 0.0905, 0.3186, 0.0268], ["H", "2i", 0.0569, 0.4246, 0.7026], ["H", "2i", 0.1604, 0.1653, 0.2581], ["H", "2i", 0.1593, 0.6983, 0.47], ["H", "2i", 0.1823, 0.6023, 0.8618], ["H", "2i", 0.2333, 0.5548, 0.058], ["H", "2i", 0.3152, 0.3488, 0.5978], ["H", "2i", 0.3404, 0.9249, 0.4506], ["H", "2i", 0.3678, 0.31, 0.7845], ["H", "2i", 0.3892, 0.0507, 0.8996], ["O", "2i", 0.4346, 0.7793, 0.0324], ["N", "2i", 0.2262, 0.3248, 0.7019], ["Br", "2i", 0.3584, 0.3933, 0.3466]], "relaxed_in": "r²SCAN+rVV10", "starting_structure": "a measured one from the Crystallography Open Database"}, "ground_state": {"method": "r²SCAN+rVV10", "program": "dft", "energy_above_hull_meV_per_atom": 156, "magnetic_order": "none"}, "notes_on_the_results": {"notes": ["The conductivity isn't settled, since the calculation gives its phonons a mean width of 28.0% of their frequencies, counting none as over 100%, which is too wide for the method, whose limit is 8%. That width may be the method's error, since the crystal has stiff bonds, with phonons up to 3251 cm⁻¹, and where such bonds swing, as in a molecular ion, this method can overstate four-phonon scattering. Without four-phonon scattering, whose calculated rates are unsure once they are so high, the mean width would be 4.0%. The fitted force constants give no imaginary phonon.", "The mesh of phonons is too coarse for it. Much of the heat would pass by tunnelling between modes, which this method overestimates in a crystal of weakly bound layers, chains or molecules. The solution itself came to 2.30 W/(m K), as a mean over directions. That and the figures below may be far off, and count as no values. In our tests, crystals that were too anharmonic mostly came out at 0.4 to 0.9 times their measured conductivities, but CuI at 4 times. The force constants were fitted to the forces in 142 randomly displaced supercells, with Born charges found by perturbation theory with r²SCAN.", "By direction, the solution came to 2.33 W/(m K) along a, 2.12 along b and 2.43 along c, and its principal values are 1.49, 2.19 and 3.21. The lowest lies 44° from the normal to b and c. The lowest isn't settled, since much of it is tunnelling between modes, which this method overestimates across weakly bound layers or chains. The middle principal value, 2.19, may be too high, since 90% of it is tunnelling between modes, which this method overestimates across weakly bound chains or molecules.", "The heat capacity is 2.62 MJ/(m³ K). In displacements as large as classical thermal motion's, the cubic forces are 18% of the harmonic ones. The strongest bonds set that figure, which says little of a loosely held atom. Over all the modes, most of which carry little heat, the phonons' widths are on average 28.0% of their frequencies, and would be 4.0% without four-phonon scattering. Four-phonon collisions make 42% of the scattering of those that carry the heat.", "Half of the heat is carried by phonons below 33 cm⁻¹, and nine tenths below 70, in a spectrum that reaches 3251 and whose widest gap runs from 1690 to 2898. Half is carried by free paths of over 5.1 nm, in modes that hold 0.29% of the heat capacity. Half is carried by phonons that are faster than 2.4 km/s, and half by those that live longer than 2.0 ps. These medians follow whichever modes still carry the heat, so more scattering can raise them.", "By frequency, 10% of the heat is carried below 20 cm⁻¹, and from there, in steps of 10 cm⁻¹, the shares are 19, 40, 12, 5, 4, 2, 2 and 1%, with 5% above 100. By branch, counted from the lowest at each wavevector, the first 6 carry 26, 28, 28, 3, 3 and 2%, and the other 120 together 10%.", "These are the 8 modes with the largest shares of the heat on this mesh of 175 wavevectors, each with its number of equivalent wavevectors, its frequency, speed and lifetime, and their joint share: branch 3 at q = (0, 0, 1/5), ×2, 32 cm⁻¹, 4.8 km/s, 4.2 ps, 9.6%; branch 3 at q = (0, 1/5, 0), ×2, 34 cm⁻¹, 4.4 km/s, 2.1 ps, 4.4%; branch 1 at q = (0, 1/5, 0), ×2, 13 cm⁻¹, 2.3 km/s, 7.1 ps, 3.9%; branch 3 at q = (0, 1/5, 1/5), ×2, 32 cm⁻¹, 3.5 km/s, 3.0 ps, 3.7%; branch 3 at q = (1/7, −2/35, 0), ×2, 43 cm⁻¹, 3.8 km/s, 1.9 ps, 3.4%; branch 2 at q = (1/7, 1/7, 0), ×2, 26 cm⁻¹, 2.5 km/s, 3.7 ps, 3.1%; branch 1 at q = (−1/7, 9/35, 1/5), ×2, 30 cm⁻¹, 3.0 km/s, 3.7 ps, 2.8%; branch 2 at q = (0, 1/5, 0), ×2, 23 cm⁻¹, 2.8 km/s, 3.3 ps, 2.8%. The modes nearest Γ also stand for the longer waves that the mesh misses, so their shares, and those of the lowest frequencies, depend on the mesh. The four-phonon rates are sampled at random, so the lifetime and share of a mode that is scattered mostly that way can be far off.", "It would be 12% higher without four-phonon scattering, the same with one isotope of each element, and the same by relaxation times. Tunnelling between modes gives 92% of it, or 2.1 W/(m K), which is left out of the shares of the heat above. In grains of 100 nm, whose walls scatter every phonon, it is 2.28 W/(m K), or 99% as much. That includes 2.1 W/(m K) of tunnelling, which was calculated again with the walls' scattering added to the modes' widths. Of the heat in those grains, tunnelling aside, half is carried below 34 cm⁻¹ and nine tenths below 72, and the lowest three branches carry 81%. Tunnelling isn't calculated again for the mean values without four-phonon scattering and with one isotope of each element, but is held at 2.1 W/(m K).", "By the fitted force constants, the lowest optical mode at Γ is 55 cm⁻¹, with 77% of its kinetic energy on Br and 14% on C; and the lowest mode of the waves that double the cell, at q = (0, 1/2, 1/2), is 20 cm⁻¹, with 45% of its kinetic energy on C and 36% on Br. Under 40 cm⁻¹ the fit can be off by tens of cm⁻¹, and can hide a weak instability. A mode can be low because its atoms are heavy, so these shares needn't show which atom is held most loosely.", "At 600 K its phonons are strongly damped. Heat then also shifts their frequencies, which is left out, and can change the value by a third or more. The widths and the four-phonon share may be too high, and the conductivity too low, since the crystal has stiff bonds, with phonons up to 3251 cm⁻¹, and where such bonds swing, as in a molecular ion, this method can overstate four-phonon scattering. Hydrogen's zero-point motion is large, and its effect on the force constants is left out. In our test, r²SCAN gave LiH 1.5 times its measured conductivity, and NaH 3 times a pressed pellet's.", "In its harmonic spectrum, by frozen waves, a mode at Γ or on the zone's boundary is too soft, beside the calculation's noise, to be sure of its frequency or that it's real.", "The remaining notes are on the crystal's structure and ground state.", "Its volume ends 6% smaller than in the measured structure from which it began. The calculation leaves out thermal and zero-point expansion."]}, "run_times": {"this_property": ["Drawing of randomly displaced supercells: 11 s on 4 vCPUs (AMD EPYC).", "r²SCAN+rVV10 single point, 146 runs: from 4 s (126 atoms, 4 k-points) to 50 s (210 atoms, 4 k-points) on 16 vCPUs, summing to 27 min.", "r²SCAN DFPT permittivity and Born charges with their ground state (42 atoms, 48 k-points, further k-points of its own for the field's response): 16 s on 16 vCPUs (AMD EPYC).", "phono3py and FourPhonon, phonon Boltzmann transport with three-phonon scattering and randomly sampled four-phonon processes, after a fit of force constants to given forces (42 atoms, 175 three-phonon q-points): 50 min on 16 vCPUs (AMD EPYC).", "Together these used 21 vCPU-hours."]}}